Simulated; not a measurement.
{"formula": "Bi2ZnZrO6", "space_group": "R3", "property": "refractive index and optical absorption", "method": {"name": "r²SCAN with spin–orbit coupling, by independent particles, with the shift that would give HSE06's gap without the coupling, and without excitons, local fields or phonons", "program": "dft", "known_error": "In our tests it missed 15 measured gaps of compounds of Tl, Pb or Bi by 0.4 eV on average, mostly too low, and eight refractive indices were 4% too high."}, "notes": ["Each transition is smeared by 0.1 eV, which limits how well an onset is placed.", "The remaining notes are on the crystal's structure and ground state.", "With spin–orbit coupling a gap in r²SCAN is usually too narrow, so it needn't be nearer the real one than the gap without."], "structure": {"cell": {"a": 5.761, "c": 14.417}, "sites": [["Bi", "3a", 0, 0, 0], ["Bi", "3a", 0, 0, 0.4999], ["Zn", "3a", 0, 0, 0.2215], ["Zr", "3a", 0, 0, 0.7154], ["O", "9b", 0.0991, 0.3549, 0.7763], ["O", "9b", 0.0974, 0.7345, 0.2766]], "relaxed_in": "r²SCAN", "starting_structure": "a calculated one from the Alexandria database"}, "values": {"refractive_index_at_long_wavelengths": 2.34, "electronic_permittivity": 5.46, "refractive_index_at_589_nm": 2.44, "refractive_index_at_589_nm_by_polarisation": {"across c": 2.47, "along c": 2.37}, "birefringence_at_long_wavelengths": 0.08, "birefringence_at_589_nm": 0.102, "abbe_number": 17, "onset_of_direct_absorption_at_1_per_μm_eV": 3.95, "onset_above_band_gap_eV": 0.13, "onset_of_direct_absorption_at_10_per_μm_eV": 3.99, "direct_absorption_at_589_nm_per_μm": 0, "efficiency_of_an_ideal_solar_cell_0.5_μm_thick_by_direct_absorption_percent": 0.0}, "ground_state": {"method": "r²SCAN", "program": "dft", "energy_above_hull_meV_per_atom": 74, "magnetic_order": "none"}, "notes_on_the_results": {"notes": ["Every transition is moved up by 0.70 eV, which without the coupling would make the least direct gap 4.39 eV, as in HSE06. The coupling narrows r²SCAN's least direct gap by 0.44 eV, to 3.25 eV, which the shift makes 3.95 eV. It narrows r²SCAN's band gap by 0.44 eV, and the same change turns the 4.26 eV in HSE06 into 3.82 eV.", "Up to 11 eV, the mean ε₂, smoothed by 0.1 eV, has peaks of 7.3 at 6.1 eV and 7.1 at 7.2 eV.", "Without the coupling, by the same functional and shift, absorption would reach 1 per μm at 4.39 eV, which is 0.13 eV above its band gap of 4.26 eV; the index at 589 nm would be 2.37; the Abbe number would be 21.9; a film's efficiency would be 0.0%.", "The remaining notes are on the crystal's structure and ground state.", "Without spin–orbit coupling, a wide gap in r²SCAN of an oxide of Bi is typically within about 10% of the measured edge of absorption."]}, "run_times": {"this_property": ["r²SCAN single point (10 atoms, 4×4×4 k-mesh): 6 s on 4 vCPUs (AMD EPYC).", "HSE06 single point with band energies (10 atoms, 50 k-points, bands at 3 k-points): 19 s on 16 vCPUs (AMD EPYC).", "r²SCAN+SOC single point with band energies (10 atoms, 4×4×4 k-mesh, with a search for the band edges over many further k-points): 14 s on 16 vCPUs (AMD EPYC).", "r²SCAN+SOC single point with independent-particle optics (10 atoms, 98 k-points, 6,272-point k-mesh for the optics, 162 bands): 10 min on 16 vCPUs (AMD EPYC).", "r²SCAN single point with independent-particle optics (10 atoms, 98 k-points, 6,272-point k-mesh for the optics, 81 bands): 1.7 min on 16 vCPUs (AMD EPYC).", "r²SCAN single point with independent-particle optics (10 atoms, 5×5×5 k-mesh, 81 bands, k·p interpolation between the k-points): 36 s on 4 vCPUs (AMD EPYC).", "Together these used 3.4 vCPU-hours."]}}